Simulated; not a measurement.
{"formula": "CsHgPuS3", "space_group": "Cmcm", "property": "refractive index and optical absorption", "method": {"name": "r²SCAN+rVV10 by independent particles, moved to HSE06's gap, without excitons, local fields, phonons or spin–orbit coupling", "program": "dft", "known_error": "We have no test on magnets, and in our tests on 54 other crystals with direct gaps over 1.2 eV, it missed the refractive index measured below the gap by 3% on average."}, "notes": ["Spin–orbit coupling, which is left out, splits a partly filled f shell, and may change the gap and this spectrum markedly.", "The onsets share the error of HSE06's gap. We have no test on such magnets, and in our tests on four magnetic dioxides of actinides HSE06 missed the measured gap by 0.3 eV on average.", "Coordinates of k are in the reciprocal axes of the conventional cell.", "The remaining notes are on the crystal's structure and ground state.", "A partly filled 5f shell has several states in r²SCAN, and a calculation can end in one that is up to 0.1 eV per atom above the lowest, with another gap and another ranking of the magnetic orders.", "r²SCAN puts the filled 5f levels of plutonium too high and the empty ones too low, so the real gap may be much wider than r²SCAN's.", "r²SCAN+rVV10 can choose the wrong magnetic order, or give one to a crystal that really has none."], "caution": "Some of these results are doubtful; see the notes after them.", "structure": {"cell": {"a": 4.195, "b": 15.277, "c": 10.82}, "sites": [["Cs", "4c", 0, 0.2627, 0.25], ["Hg", "4c", 0, 0.5524, 0.25], ["Pu", "4a", 0, 0, 0], ["S", "4c", 0, 0.9441, 0.25], ["S", "8f", 0, 0.3795, 0.5432]], "relaxed_in": "r²SCAN+rVV10", "starting_structure": "a calculated one from the Alexandria database"}, "values": {"refractive_index_at_long_wavelengths": 2.29, "electronic_permittivity": 5.22, "refractive_index_at_589_nm": 2.49, "refractive_index_at_589_nm_by_polarisation": {"along a": 2.55, "along b": 2.25, "along c": 2.63}, "birefringence_at_long_wavelengths": 0.224, "birefringence_at_589_nm": 0.382, "abbe_number": null, "onset_of_direct_absorption_at_1_per_μm_eV": 2.22, "onset_above_band_gap_eV": 0.16, "onset_of_direct_absorption_at_10_per_μm_eV": 2.6, "direct_absorption_at_589_nm_per_μm": 0.36, "efficiency_of_an_ideal_solar_cell_0.5_μm_thick_by_direct_absorption_percent": 17.3}, "ground_state": {"method": "r²SCAN+rVV10", "program": "dft", "energy_above_hull_meV_per_atom": 0, "magnetic_order": "ferromagnetic", "kind_of_order_is_decided_in_this_method": false}, "notes_on_the_results": {"notes": ["Every transition is moved up by 1.29 eV, which makes the least direct gap 2.06 eV, as in HSE06. That is also its band gap.", "The transition across r²SCAN+rVV10's least direct gap, at a point near k = (0.44, 0, 0), is forbidden or nearly so: its Kane energy 2|p|²/m is under 0.01 eV. No transition at that point up to 3.0 eV higher has a mean Kane energy of 1 eV.", "Some polarisation reaches 1 per μm at 2.19 eV, and at 2.50 eV all of them do, a spread of 0.32 eV. By axis, it is first reached at 2.27 eV along a, 2.50 eV along b and 2.19 eV along c.", "Up to 9 eV, the mean ε₂, smoothed by 0.1 eV, has peaks of 1.7 at 2.6 eV and 7.6 at 6.5 eV.", "Light of 589 nm lies above the direct gap, so the index there is the real part of a complex one, which we haven't tested and which can change fast with the wavelength. The mean index rises by 0.1588 from 656 to 486 nm, for an Abbe number of 9.4, which doesn't count, since the crystal absorbs at or near those wavelengths.", "Sunlight (AM1.5G) offers 13.3 mA/cm² above the band gap of 2.06 eV, of which a film 500 nm thick on a mirror, with no reflection at its front, absorbs 10.7. With only the radiative loss of a perfect absorber with that gap, a film's efficiency would be 17.3%. That is as uncertain as the absorption near the edge.", "The shift exceeds the gap that it corrects, so the strength of the absorption near the edge is uncertain. Where that absorption is strong, the index is uncertain too, even at long wavelengths. In a magnet one shift for all transitions is crude, and those within an ion's own shell, which colour many such crystals, are missing. With Pu, spin–orbit coupling could lower the edge by anything from almost nothing to about 1.2 eV, and no value from this spectrum is corrected for that. If p, d or f levels of Hg and Pu form a band edge, spin–orbit coupling mixes them, which can brighten a weak or forbidden transition, though not one that parity forbids, and can shrink the spread between polarisations. r²SCAN+rVV10 misplaces the f levels of Pu, so the transitions from or to them are unreliable.", "The remaining notes are on the crystal's structure and ground state.", "The ground state's moments on plutonium are the spins alone, without the orbital moments that spin–orbit coupling brings. The real moments on plutonium, and their order, may be quite different, or they may vanish.", "The magnetic order is undecided, since the lowest states are too close to rank with confidence."]}, "run_times": {"this_property": ["HSE06 single point with band energies, 2 runs (12 atoms, 24 k-points, bands at 4 k-points, spin-polarised): 5.0 to 5.1 min each on 16 vCPUs (Intel Xeon).", "PBEsol+U single point, 2 runs (12 atoms, 10 k-points, spin-polarised): 33 to 64 s each on 4 vCPUs (Intel Xeon).", "PBEsol+U search for the lowest filling of the orbitals (12 atoms, 10 k-points, spin-polarised, light settings): 2.8 min on 4 vCPUs (Intel Xeon).", "r²SCAN+rVV10 single point with independent-particle optics, 2 runs (12 atoms, 120 k-points, spin-polarised): 76 s (1 k-point for the optics, 44 empty bands) and 8.2 min (86 empty bands, k·p interpolation between the k-points) on 16 vCPUs (Intel Xeon).", "Together these used 5.5 vCPU-hours."]}}